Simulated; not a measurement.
{"formula": "In3GaO6", "space_group": "Ia-3", "property": "point defect", "of": {"defect": "F on O's site"}, "method": {"name": "r²SCAN supercell at one k-point, searched from several starting structures in PBEsol, corrected for its size, and set against HSE06's band edges", "program": "VASP 6.6.1, with our DFT code for the band edges and the permittivity, and pydefect 0.10.1 for the correction", "known_error": "Twenty donors' levels were 0.15 eV from measured ones on average, but the seven deeper than 0.1 eV were 0.4 off and the worst 1.4; formation energies were 0.5 eV off for Schottky and Frenkel pairs, nearly all in halides, and a like calculation of neutral oxygen vacancies was 0.8 eV off."}, "notes": ["Charges from +1 to −1 were calculated, in a supercell of 80 atoms whose images lie 9.9 Å apart. There, at one mean-value k-point, away from Γ, VASP relaxed eight defect structures with PBEsol, and then, with r²SCAN, the best at each charge that the defect held. A relaxation stops, often at its first step in the second functional, once it is predicted to gain under 4 meV more in the first or 8 meV in the second, and that gain is counted. One that runs out of steps may have up to 50 meV left. The size correction (after Kumagai and Oba) uses a static permittivity of 11.2.", "A DX centre isn't ruled out, since the search has missed that deep state of charge −1 in other such donors. Only the nearest neighbours are listed, so longer bonds may be left out. HSE06 often makes so wide a gap too narrow, by a few tenths of an eV or, in the widest, by over 2 eV, so levels may lie further from one edge or both than is given, and one just inside the true gap may be missed. The edges' error also passes into the formation energies of charged states, and of those with a shallow or localised carrier.", "The remaining notes are on the crystal's structure and ground state.", "The gap of an oxide of Zn, Cd, In or tetravalent Sn in r²SCAN is often half the real one."], "caution": "Some of these results are doubtful; see the notes after them.", "structure": {"cell": {"a": 9.935}, "sites": [["In", "24d", 0.2864, 0, 0.25], ["Ga", "8a", 0, 0, 0], ["O", "48e", 0.0868, 0.1331, 0.6291]], "relaxed_in": "r²SCAN", "starting_structure": "an ordered model of a disordered alloy, made by putting other elements into a structure from the Materials Project or the Crystallography Open Database and relaxing it with the learned potential PET-OMat"}, "values": {"host_band_gap_eV": 2.75, "stable_charges": [1, 0], "further_charges_may_be_stable": true, "transition_levels": [{"charges": "+1/0", "above_valence_band_eV": 2.72, "below_conduction_band_eV": 0.02, "kind": "shallow donor"}], "formation_energy_with_fermi_level_at_valence_band_top_eV": {"+1": -2.79, "0": -0.07}, "formation_energy_with_fermi_level_in_mid_gap_eV": -1.42, "growth_for_these_energies": {"favours_the_defect": "most", "chemical_potentials_from_elements_at_0_K_eV": {"F": -3.82, "O": -3.07}, "in_equilibrium_with": ["the phases into which the crystal would decompose, in its place", "solid InGaO₃ from the Materials Project", "solid InO from Alexandria", "solid InOF from the Materials Project"]}}, "ground_state": {"method": "r²SCAN", "program": "our DFT code", "energy_above_hull_meV_per_atom": 39, "magnetic_order": "none"}, "notes_on_the_results": {"notes": ["Aligned by the mean electrostatic potential, HSE06's valence-band top lies 0.74 eV below r²SCAN's, and its conduction-band bottom 0.23 eV above r²SCAN's, whose gap is 1.78 eV with the supercell's settings. Unless it is said below, a deep level stays put while those edges move, so its depth changes by that edge's shift.", "The level (+1/0) is shallow: no deeper state of its electron was found by a search that began in PBEsol, and a hydrogen-like model with a calculated band mass of 0.22 free-electron masses binds it by roughly 0.023 eV.", "At a charge of +1, it has 1 Ga at 2.19 Å, 3 In at 2.22 to 2.38 Å and 2 O at 2.63 to 2.66 Å, where O had 1 Ga at 2.03 Å, 3 In at 2.13 to 2.22 Å and 2 O at 2.68 Å.", "These energies put the crystal 39 meV per atom above its competing phases of other formulas, so it is taken as level with them, which narrows the chemical potentials' range or fixes them.", "F₂ and O₂ are taken as no richer than at 1000 K and 1 bar, and all else is at 0 K. When neutral it costs about nothing, so it mixes freely with the host.", "The remaining notes are on the crystal's structure and ground state.", "Another structure of this formula, one from Alexandria in space group R-3, lies 19 meV per atom below the crystal."]}, "run_times": {"this_property": ["Our DFT code, r²SCAN single point (40 atoms, 3×3×3 k-mesh): 15 s on 4 vCPUs (Intel Xeon Platinum 8259CL).", "Our DFT code, HSE06 single point with band energies (40 atoms, 3×3×3 k-mesh, bands at 2 k-points): 2.5 min on 16 vCPUs (AMD EPYC).", "Our DFT code, r²SCAN single point with band energies (40 atoms, 32 k-points, bands at 4 k-points): 28 s on 4 vCPUs (AMD EPYC).", "Our DFT code, r²SCAN DFPT Γ-point phonons, permittivity and Born charges with their ground state (40 atoms, 32 k-points, 32-point k-mesh for the density and further k-points of its own for the field's response): 2.5 min on 16 vCPUs (AMD EPYC).", "pydefect, finite-size charge corrections, 7 runs: 2 to 3 s each on 4 vCPUs (AMD EPYC), summing to 15 s.", "Its runs, timed or not, include those on the perfect crystal, and any on an element, but not those behind its hull of competing phases."]}}